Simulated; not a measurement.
{"formula": "Ni2GeP", "space_group": "Pbcm", "property": "electric field gradients and quadrupole couplings", "method": {"name": "r²SCAN", "program": "our DFT code", "known_error": "In our tests on 74 crystals, 83 quadrupole couplings of various elements lay typically 10% from the measured ones, and within 25% four times in five, though small ones can be far off."}, "notes": ["The gradients are for atoms at rest. Vzz is the tensor's principal value of largest size. A coupling is the size of eQVzz/h, for the isotope's tabulated quadrupole moment Q (Stone, IAEA, INDC(NDS)-0833, 2021). A site's number counts its element's sites in the structure's order."], "caution": "Some of these results are doubtful; see the notes after them.", "values": {"sites": {"Ni1": {"Vzz_1e21_V_per_m2": -2.91, "asymmetry": 0.27, "isotope": "61Ni", "quadrupole_coupling_size_MHz": 11.4, "highest_NQR_line_MHz": 5.77}, "Ni2": {"Vzz_1e21_V_per_m2": -3.26, "asymmetry": 0.11, "isotope": "61Ni", "quadrupole_coupling_size_MHz": 12.8, "highest_NQR_line_MHz": 6.39}, "Ge": {"Vzz_1e21_V_per_m2": -4.72, "asymmetry": 0.99, "isotope": "73Ge", "quadrupole_coupling_size_MHz": 22.4, "highest_NQR_line_MHz": 3.41}, "P": {"Vzz_1e21_V_per_m2": -1.24, "asymmetry": 0.46}}}, "structure": {"cell": {"a": 6.982, "b": 6.023, "c": 4.932}, "sites": [["Ni", "4c", 0.1054, 0.25, 0], ["Ni", "4c", 0.6497, 0.25, 0], ["Ge", "4d", 0.3808, 0.0937, 0.25], ["P", "4d", 0.1261, 0.5735, 0.25]], "relaxed_in": "r²SCAN", "starting_structure": "a calculated one from the Materials Project"}, "ground_state": {"method": "r²SCAN", "program": "our DFT code", "energy_above_hull_meV_per_atom": 30, "magnetic_order": "none"}, "notes_on_the_results": {"notes": ["By Löwdin's projections, Ge's p orbital along the axis of Vzz holds 1.00 electrons, and the two across it 0.93 each on average. These counts move charge from anions to cations, so they compare only between sites with like neighbours, and to about 0.03 electron. In our tests an imbalance of under 0.2 electron followed the gradient poorly.", "The gradient at Ni1 and Ni2 is less sure than the known error says. In our repeats of gradients over 0.3 × 10²¹ V/m² that passed our other checks, our DFT code's and VASP's sizes differed by over a quarter at 17 of 48 sites of Ni and 12 of 44 of Ir, against 4% of all others.", "At Ni1, Ni2 and P, a coarser mesh of k-points may change the gradient by up to a quarter, or by 0.04 × 10²¹ V/m² where it is small.", "Where the asymmetry is near 1, Vzz's sign and axis say little.", "The remaining notes are on the crystal's structure and ground state.", "The crystal's relaxation began in space group Pbca with 32 atoms in the primitive cell, and ended within 0.03 Å of the higher symmetry of space group Pbcm.", "Another structure of this formula, one from Alexandria in space group Pbca, lies 22 meV per atom below the crystal."]}, "run_times": {"this_property": ["Our DFT code, r²SCAN single point with electric field gradients, 2 runs (16 atoms): 15 s (420 k-points) and 31 s (896 k-points) on 16 vCPUs (AMD EPYC).", "Our DFT code, r²SCAN single point (16 atoms, 420 k-points): 19 s on 16 vCPUs (AMD EPYC).", "Together these used 17 vCPU-minutes."]}}